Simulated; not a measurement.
{"reaction": "[Sn(NO₃)(H₂O)₃]⁺ ⇌ [Sn(NO₃)(OH)(H₂O)] + H₂O + H⁺", "what": "Loss of a proton from Sn(II) with 1 × nitrate, at a net charge of +1", "ligand": {"name": "nitrate", "as_a_neutral_molecule": "HNO₃", "SMILES_without_its_movable_protons,_and_with_its_donors_numbered": "[O-:1][N+]([O-:2])=[O:3]"}, "about": "An equilibrium in water at 25 °C and infinite dilution, of the sort that decides what wet etches, cleans and polishes dissolve and keep in solution. A complex here has one central atom, and is given in its lowest form found, with whatever number of bound waters that has. Ions and ligands are crossed to fill series, so many of these species would really precipitate, polymerise or react further, or form too slowly to be seen, and none of that is considered.", "series": ["Loss of a proton from M(II) with 1 × nitrate, at a net charge of +1", "Loss of a proton from Sn(II) with 1 × L, at a net charge of +1", "Loss of a proton from Sn(II) with n × nitrate, at a net charge of +2 − n", "Loss of a proton from Sn(II) with 1 × nitrate, at a net charge of q"], "method": {"solvent": "There are two models of the water, both inside a continuum. The fuller one gives each solute 12 explicit outer waters, beyond any that are bound to its centre. The other has no outer waters. The continuum has no hydrogen bonds, and hydrates small or highly charged ions too weakly, so without outer waters a reaction that neutralises charge is often too favourable by many powers of ten.", "structures": "The learned potential OrbMol-v2, with a cheap continuum and corrections from DFT, searched the number of bound waters, the donors, the protons' places, the shape and the conformation. The lowest forms were then relaxed in B3LYP-D4 by PySCF, in C-PCM water with SMD's radii, with def2-SVP on H to F, def2-TZVP on heavier atoms (less the main groups' f functions), and diffuse functions on N, chalcogens and halogens. They were ranked by their free energy in ωB97M-V, the main method, less 8 kJ/mol for each bound water, which is our estimate of its gain from outer waters. The lowest was given outer waters, as were any close second and any likely form with one or two more bound waters, which may last only among outer ones. The lowest of those was then taken, by that method and the potential's vibrations, or by DFT's own where those were in doubt. It's used in every method. The model with no outer waters uses the form from which that cluster was begun, which needn't be its own lowest. Except under its clusters, a species is described below as it is with no outer waters.", "outer_waters": "The learned potential searched about 250 arrangements of the outer waters on that form, and B3LYP-D4 relaxed the whole of the likeliest cluster in which the solute keeps its protons and ligands. Its vibrations are from one-sided differences of DFT's forces, less the potential's estimate of their anharmonic error. A solute X has the chemical potential of X(H₂O)₁₂, less that of (H₂O)₁₂ at a twelfth of the liquid's concentration. One minimum so stands for the liquid's many arrangements. Bound waters may come off as it relaxes, which leaves more than 12 outer ones, and those further ones are subtracted at water's own chemical potential. The solute's conformation isn't searched again among the waters, so it may keep an inner hydrogen bond that they would really open. A free ligand, or an ion with only water's ligands, usually has the mean of two or three independent searches. Any CCSD(T) value with outer waters is ωB97M-V's, plus what CCSD(T) changes in the reaction without them, in which each proton is for this counted as H₃O⁺ less H₂O. There is none if a species has another form among the waters.", "free_energies": "All methods share the terms for nuclear motion: a rigid rotor with B3LYP-D4's unscaled harmonic vibrations, from differences of its forces, with Grimme's free-rotor entropy for modes under about 100 cm⁻¹. Small imaginary wavenumbers, which waters' nearly free turns often give, count as real. The terms include the spin's multiplicity and the symmetry number, which for a complex and its clusters is that of its donors on the nearest ideal polyhedron, halved if it's chiral and its ligand isn't. A linear complex has the whole molecule's, if that is larger. Other forms, conformers and orbital degeneracy aren't counted. Solutes are at 1 mol/L, and water is the pure liquid.", "energies": "Final energies are single points by PySCF, in the def2-TZVPD basis with density fitting, in SMD's continuum of water at 25 °C, with SMD18's radii for Br and I and at least 2 Å for each metal. Elements past Kr have def2's scalar-relativistic core potentials, and there is no other relativity, no spin–orbit coupling and no counterpoise correction. The second continuum is C-PCM, with 1.2 times the van der Waals radii (1.32 Å for H, and at least 2.4 Å for metals) and no surface tensions. The values in a vacuum are on the same structures. There most ions with two or more negative charges don't bind their last electrons, which only the basis holds in. CCSD(T) is a composite estimate of its basis limit in a vacuum, with ωB97M-V's solvation energy added: Hartree–Fock in quadruple zeta, MP2's correlation extrapolated from triple and quadruple zeta (both by PySCF), and Psi4's DLPNO-CCSD(T) less its local MP2 in triple zeta, with its normal cut-offs, but for a tight one on pairs and looser ones on triples. The bases are jun-cc-pV(n+d)Z for H, B to F and Al to Cl, cc-pwCVnZ for the d block, and aug-cc-pwCVnZ less its highest diffuse shell for the heavier p block, with core potentials from Cu on. The d block's outer cores and the heavier p block's d shells are correlated, and other cores are frozen. On 14 small reactions of ours, the local approximation was 0.014 eV (0.6% of their mean size) from canonical CCSD(T) on average, and at most 0.04 eV (3%), and bound every complex a little too weakly.", "water": "With outer waters, a water molecule's chemical potential is the step from (H₂O)₁₂ to (H₂O)₁₃, by the means of about 16 searches of each. Without them, it's that of one molecule in the continuum, at 55.34 mol/L.", "protons": "With outer waters, the proton's chemical potential is calculated, as the step from (H₂O)₁₂ to H⁺(H₂O)₁₂. Without them it isn't calculated: its hydration free energy is −1112.5 kJ/mol, which Tissandier and colleagues derived from measurements (as given by Kelly, Cramer and Truhlar, J. Phys. Chem. B 111, 408).", "properties": "Charges, spins and Wiberg's bond orders are of ωB97M-V's orbitals in SMD, in intrinsic atomic orbitals that are built on the free atoms' Hartree–Fock orbitals. The frontier levels are that calculation's too, where the lowest empty one is often a diffuse state, and the dipole is about the centre of mass.", "tests": "Of 464 species that were searched again with twice the starts, 13 came out over 14 kJ/mol lower with outer waters, which is 2.5 powers of ten in a constant, and 13 as much higher. The largest fall was 25 kJ/mol. Of 925 searches of outer waters on ions that had several, 1 ended over 25 kJ/mol above their middle one, or the lower of two. Such a stray is left out, but wouldn't be noticed in a complex with a ligand, which nearly always has only one. In 189 reactions with no outer waters, ωB97M-V/def2-QZVPPD was 2.9 kJ/mol from the main method on average (4.2% of their free energies' mean size). In 189 reactions with no outer waters, ωB97M-V by Psi4 was 0.9 kJ/mol from the main method on average (1.3% of their free energies' mean size).", "runs": "The runs below include those on rival forms, whose warnings needn't apply to the forms that are used."}, "results": [{"model": "with 12 outer waters", "equation": "[Sn(NO₃)(H₂O)₃]⁺ ⇌ [Sn(NO₃)(OH)(H₂O)] + H₂O + H⁺", "known_error": "Against 183 pKa values of complexes and oxoacids that were measured, or follow from measured constants, ωB97M-V's values with 12 outer waters were 1.6 powers of ten off on average (26% of their mean size), with a mean error of −0.3. The other methods' average misses were: PBE0-D3(BJ) 2.2, r²SCAN-D4 2.6, CCSD(T) 2.1 (on 81). Between like-charged cases that differ only in the ion or the ligand, the 1548 changes were off by 55% of their measured mean size, and 90% of the 1221 of a power of ten or more had the right sign. Within one oxidation state, the 563 changes were off by 80% of their measured mean size, and 85% of the 362 of a power of ten or more had the right sign. The check of ωB97M-V, whose marks were 2 powers of ten, 50% and 85%, was missed. For the 50 with this case's charges, the mean error was −0.1, with a standard deviation of 2.5. For the 5 with this ion, the mean error was −0.6, with a standard deviation of 1.8. Too few have this ligand to give an error for those.", "scatter": "Independent searches of one solute's outer waters scatter by about 6 kJ/mol, which here is a standard deviation of about 1.4 in the value.", "pKa": {"ωB97M-V": 3.5, "PBE0-D3(BJ)": 1.7, "r²SCAN-D4": 1.4}, "agreement": "The 3 methods agree in sign, and span 2.1, or 60% of ωB97M-V's value. They share the structures and the model of the water, whose errors aren't in that spread."}, {"model": "with no outer waters", "equation": "[Sn(NO₃)(H₂O)₃]⁺ ⇌ [Sn(NO₃)(OH)(H₂O)] + H₂O + H⁺", "known_error": "Against 184 pKa values of complexes and oxoacids that were measured, or follow from measured constants, ωB97M-V's values with no outer waters were 3.7 powers of ten off on average (61% of their mean size), with a mean error of −1.6. The other methods' average misses were: PBE0-D3(BJ) 3.7, r²SCAN-D4 3.6, LC-ωPBE-D3(BJ) 3.8, CCSD(T) 4.3 (on 98). Between like-charged cases that differ only in the ion or the ligand, the 1583 changes were off by 91% of their measured mean size, and 87% of the 1256 of a power of ten or more had the right sign. Within one oxidation state, the 564 changes were off by 118% of their measured mean size, and 85% of the 363 of a power of ten or more had the right sign. The check of ωB97M-V, whose marks were 2 powers of ten, 50% and 85%, was missed. For the 50 with this case's charges, the mean error was −2.6, with a standard deviation of 3.1. For the 5 with this ion, the mean error was −3.4, with a standard deviation of 1.6. Too few have this ligand to give an error for those.", "pKa": {"ωB97M-V": -1.6, "PBE0-D3(BJ)": 0.8, "r²SCAN-D4": -0.2, "LC-ωPBE-D3(BJ)": 0.3, "CCSD(T)": -0.7}, "agreement": "The 5 methods differ in sign, and span 2.4, or 150% of ωB97M-V's value. They share the structures and the model of the water, whose errors aren't in that spread.", "in_another_continuum": {"ωB97M-V in C-PCM": -4.5}}], "free_energy's_parts_kJ_per_mol": {"ωB97M-V energy in a vacuum": 948.8, "ωB97M-V SMD solvation": 233.1, "the protons' cited hydration": -1112.5, "B3LYP-D4 nuclear motion, with spin and symmetry": -78.3, "total with no outer waters": -9.0, "ωB97M-V change to the model with outer waters": 28.8, "total with 12 outer waters": 19.8}, "species": [{"species": "[Sn(NO₃)(H₂O)₃]⁺", "spin": "singlet", "coordination_number": 5, "shape": "irregular, and nearest to square pyramidal", "bonds_to_the_centre": [{"donor": "O of NO₃", "B3LYP-D4_lengths_Å": [2.296, 2.892], "ωB97M-V_bond_orders": [0.36, 0.09]}, {"donor": "H₂O", "B3LYP-D4_lengths_Å": [2.323, 2.468, 2.473], "ωB97M-V_bond_orders": [0.34, 0.26, 0.26]}], "ωB97M-V_charges_e": {"Sn": 1.25, "NO₃": -0.72, "H₂O, on average": 0.16}, "most_positive_proton": {"on": "O", "ωB97M-V_charge_e": 0.441, "B3LYP-D4_bond_length_Å": 0.974}, "ωB97M-V_levels_eV": {"highest filled": -10.446, "lowest empty": 0.267}, "ωB97M-V_dipole_D": 14.08, "ωB97M-V_SMD_solvation_energy_kJ_per_mol": -371.3, "CCSD_T1_diagnostic": 0.0159, "B3LYP-D4_zero_point_energy_kJ_per_mol": 231.0, "symmetry_number": 1, "searched": {"relaxations by the learned potential": 528, "constitutions ranked by DFT": 43, "forms that DFT began to relax": 11}, "other_forms": [{"form": "[Sn(NO₃)(H₂O)₄]⁺", "spin": "singlet", "shape": "square pyramidal", "donors": {"O of NO₃": 1, "H₂O": 4}, "free_energy_above_it_with_no_outer_waters_kJ_per_mol": {"ωB97M-V": 17.5, "PBE0-D3(BJ)": 15.9, "r²SCAN-D4": 14.6, "LC-ωPBE-D3(BJ)": 22.4}}, {"form": "[Sn(NO₃)(H₂O)₂]⁺", "spin": "singlet", "shape": "pyramidal, with the ion at the apex", "donors": {"O of NO₃": 2, "H₂O": 2}, "free_energy_above_it_with_no_outer_waters_kJ_per_mol": {"ωB97M-V": 5.6, "PBE0-D3(BJ)": 5.2, "r²SCAN-D4": 7.2, "LC-ωPBE-D3(BJ)": 3.0}}], "B3LYP-D4_harmonic_wavenumbers_cm⁻¹": "25 60 71 79 86 102 116 126 145 148 165 187 206 238 287 402 451 468 532 553 649 731 753 818 1065 1315 1510 1570 1574 1578 3717 3733 3734 3794 3810 3813", "B3LYP-D4_atoms_Å": "Sn 0.000 0.000 0.000; O -1.455 1.658 -0.634; N -2.436 1.761 0.203; O -2.441 1.000 1.185; O -3.305 2.596 -0.007; O 1.527 1.286 -1.189; O -0.616 -0.551 -2.331; O 0.638 1.828 1.531; H 1.490 1.673 1.972; H 1.392 1.315 -2.153; H -0.757 0.211 -2.919; H 0.030 -1.115 -2.790; H 1.617 2.211 -0.898; H -0.006 1.946 2.251", "forms_compared_with_outer_waters": {"about": "Each is from its own search, and as DFT left it. Their free energies are by ωB97M-V and the learned potential's vibrations, and are unsure by about 10 kJ/mol. ", "forms": [{"form": "[Sn(NO₃)(H₂O)₃]⁺", "spin": "singlet", "shape": "seesaw", "donors": {"O of NO₃": 1, "H₂O": 3}, "free_energy_kJ_per_mol": 0}, {"form": "[Sn(NO₃)(H₂O)₄]⁺", "spin": "singlet", "shape": "square pyramidal", "donors": {"O of NO₃": 1, "H₂O": 4}, "free_energy_kJ_per_mol": 11}]}, "its_clusters_with_outer_waters": [{"its_form_in_this_cluster": {"form": "[Sn(NO₃)(H₂O)₃]⁺", "spin": "singlet", "shape": "seesaw", "donors": {"O of NO₃": 1, "H₂O": 3}}, "hydrogen_bonds_given_to_the_outer_waters": 6, "hydrogen_bonds_taken_from_them": 3, "ωB97M-V_charge_on_them_e": 0.37, "B3LYP-D4_bonds_to_the_centre_Å": {"O of NO₃": [2.36], "H₂O": [2.259, 2.412, 2.468]}, "ωB97M-V_chemical_potential_less_that_with_no_outer_waters_kJ_per_mol": -14.4}], "the_first_cluster's_B3LYP-D4_atoms_Å": "Sn 0.000 0.000 0.000; O -1.920 0.805 1.111; N -2.730 -0.135 1.421; O -2.431 -1.304 1.144; O -3.789 0.160 1.989; O 0.734 2.098 -0.406; O -1.605 0.635 -1.685; O 0.716 0.723 2.248; H 1.594 1.156 2.119; H 0.848 2.329 -1.381; H -1.374 0.839 -2.625; H -2.500 0.188 -1.678; H 0.221 2.850 0.036; H 0.138 1.430 2.632; O -2.941 3.662 -3.627; H -2.704 4.549 -3.938; H -2.752 3.654 -2.652; O -0.620 3.983 0.798; H -0.679 3.662 1.731; H -0.176 4.864 0.818; O 2.982 2.005 1.316; H 2.359 2.211 0.588; H 3.206 2.863 1.708; O -1.133 1.675 -4.143; H -1.191 1.268 -5.021; H -1.812 2.395 -4.114; O -3.462 2.483 3.588; H -3.670 1.739 2.986; H -3.932 3.245 3.215; O -5.117 2.109 -0.893; H -5.422 2.434 -1.772; H -4.251 2.560 -0.773; O 0.618 6.434 0.820; H 0.279 7.022 0.126; H 1.569 6.366 0.635; O -5.654 3.080 -3.466; H -5.860 2.377 -4.100; H -4.707 3.303 -3.631; O -4.077 -0.336 -1.511; H -4.464 -0.621 -2.352; H -4.534 0.519 -1.290; O 1.132 2.618 -2.952; H 1.215 3.564 -3.148; H 0.349 2.310 -3.472; O -0.784 2.796 3.252; H -0.419 3.232 4.037; H -1.757 2.687 3.426; O -2.539 3.171 -0.996; H -1.937 3.584 -0.335; H -2.144 2.286 -1.166"}, {"species": "[Sn(NO₃)(OH)(H₂O)]", "spin": "singlet", "coordination_number": 4, "shape": "irregular, and nearest to pyramidal, with the ion at the apex", "bonds_to_the_centre": [{"donor": "O of NO₃", "B3LYP-D4_lengths_Å": [2.361, 2.79], "ωB97M-V_bond_orders": [0.3, 0.12]}, {"donor": "OH", "B3LYP-D4_lengths_Å": [2.061], "ωB97M-V_bond_orders": [0.68]}, {"donor": "H₂O", "B3LYP-D4_lengths_Å": [2.351], "ωB97M-V_bond_orders": [0.31]}], "ωB97M-V_charges_e": {"Sn": 1.17, "NO₃": -0.74, "H₂O": 0.17, "OH": -0.59}, "most_positive_proton": {"on": "O", "ωB97M-V_charge_e": 0.44, "B3LYP-D4_bond_length_Å": 0.973}, "ωB97M-V_levels_eV": {"highest filled": -9.699, "lowest empty": 0.463}, "ωB97M-V_dipole_D": 12.07, "ωB97M-V_SMD_solvation_energy_kJ_per_mol": -107.3, "CCSD_T1_diagnostic": 0.0177, "B3LYP-D4_zero_point_energy_kJ_per_mol": 135.4, "symmetry_number": 0.5, "searched": {"relaxations by the learned potential": 176, "constitutions ranked by DFT": 14, "forms that DFT began to relax": 9}, "other_forms": [{"form": "[Sn(NO₃)(OH)(H₂O)₂]", "spin": "singlet", "shape": "seesaw", "donors": {"O of NO₃": 1, "OH": 1, "H₂O": 2}, "free_energy_above_it_with_no_outer_waters_kJ_per_mol": {"ωB97M-V": 6.8, "PBE0-D3(BJ)": 5.0, "r²SCAN-D4": 4.9, "LC-ωPBE-D3(BJ)": 8.5}}, {"form": "[Sn(NO₃)(OH)(H₂O)₃]", "spin": "singlet", "shape": "square pyramidal", "donors": {"O of NO₃": 1, "H₂O": 3, "OH": 1}, "free_energy_above_it_with_no_outer_waters_kJ_per_mol": {"ωB97M-V": 21.2, "PBE0-D3(BJ)": 20.3, "r²SCAN-D4": 18.4, "LC-ωPBE-D3(BJ)": 25.7}}], "B3LYP-D4_harmonic_wavenumbers_cm⁻¹": "83i 56 62 78 110 134 160 175 204 259 434 491 591 727 744 752 820 1082 1314 1488 1574 3716 3783 3796", "B3LYP-D4_atoms_Å": "Sn 0.000 0.000 0.000; O 1.552 -0.182 1.770; N 1.706 -1.436 1.996; O 1.029 -2.235 1.317; O 2.500 -1.804 2.856; O 0.214 2.202 0.797; O -1.507 -0.084 1.403; H 0.052 2.894 0.132; H -0.370 2.413 1.547; H -2.013 -0.911 1.345", "forms_compared_with_outer_waters": {"about": "Each is from its own search, and as DFT left it. Their free energies are by ωB97M-V and the learned potential's vibrations, and are unsure by about 10 kJ/mol. ", "forms": [{"form": "[Sn(NO₃)(OH)(H₂O)]", "spin": "singlet", "shape": "seesaw", "donors": {"O of NO₃": 2, "H₂O": 1, "OH": 1}, "free_energy_kJ_per_mol": 0}, {"form": "[Sn(NO₃)(OH)(H₂O)₃]", "spin": "singlet", "shape": "square pyramidal", "donors": {"O of NO₃": 1, "OH": 1, "H₂O": 3}, "free_energy_kJ_per_mol": 14}]}, "its_clusters_with_outer_waters": [{"hydrogen_bonds_given_to_the_outer_waters": 3, "hydrogen_bonds_taken_from_them": 3, "ωB97M-V_charge_on_them_e": 0.05, "B3LYP-D4_bonds_to_the_centre_Å": {"O of NO₃": [2.35, 2.885], "OH": [2.076], "H₂O": [2.263]}, "ωB97M-V_chemical_potential_less_that_with_no_outer_waters_kJ_per_mol": -1.7}], "the_first_cluster's_B3LYP-D4_atoms_Å": "Sn 0.000 0.000 0.000; O 2.032 0.161 1.169; N 2.459 -1.015 1.449; O 1.784 -1.991 1.085; O 3.518 -1.135 2.070; O 0.085 2.212 0.470; O -0.912 -0.228 1.851; H -0.811 2.608 0.263; H 0.263 2.448 1.433; H -1.421 -1.066 1.965; O -3.825 -0.465 4.085; H -3.573 0.316 3.543; H -3.101 -0.547 4.746; O 3.063 3.035 3.897; H 3.651 3.229 3.152; H 2.144 3.106 3.535; O 3.432 4.694 6.095; H 3.301 4.142 5.289; H 3.295 5.604 5.791; O -2.843 1.592 2.411; H -2.079 0.981 2.226; H -2.497 2.303 2.990; O -2.536 -2.404 2.474; H -3.110 -1.786 2.982; H -2.007 -2.849 3.175; O 0.494 2.858 3.018; H -0.281 3.396 3.293; H 0.361 1.994 3.493; O -1.573 -0.873 5.721; H -1.490 -0.646 6.659; H -0.873 -0.348 5.246; O -2.446 2.965 0.064; H -2.738 2.514 0.896; H -2.672 3.900 0.184; O -1.032 -3.354 4.641; H -1.219 -2.532 5.155; H -1.462 -4.066 5.138; O 0.192 0.432 4.166; H -0.118 0.080 3.284; H 1.153 0.227 4.261; O 2.934 0.307 4.536; H 3.063 1.259 4.317; H 3.324 -0.169 3.781; O -1.953 3.885 3.832; H -2.352 4.692 3.470; H -2.060 3.961 4.794"}], "run_times": ["a search by a learned potential (OrbMol-v2, with a cheap continuum), with single points by B3LYP-D4 in C-PCM water in PySCF, 2 runs (3 to 17 atoms): 18 to 160 s each on 8 vCPUs (AMD EPYC, Intel Xeon).", "relaxation of the likeliest forms by B3LYP-D4 in C-PCM water, in PySCF, 4 runs (10 to 17 atoms): 123 to 588 s each on 8 vCPUs (AMD EPYC, Intel Xeon).", "a search by a learned potential (OrbMol-v2, with a cheap continuum), with single points and forces by B3LYP-D4 in C-PCM water in PySCF, 3 runs (16 to 17 atoms): 226 to 315 s each on 8 vCPUs (AMD EPYC, Intel Xeon).", "relaxation of the likeliest forms by B3LYP-D4 in C-PCM water, in PySCF (3 atoms): 17 s on 4 vCPUs (AMD EPYC).", "vibrations by B3LYP-D4 in C-PCM water, in PySCF, 3 runs (3 to 11 atoms): 5 to 268 s each on 4 vCPUs (AMD EPYC).", "def2-TZVPD single points in PySCF, in four functionals in SMD water, and in ωB97M-V also in C-PCM and a vacuum, 9 runs (3 to 17 atoms): 11 to 412 s each on 4 vCPUs (AMD EPYC, Intel Xeon).", "vibrations by B3LYP-D4 in C-PCM water, in PySCF, 4 runs (13 to 17 atoms): 187 to 213 s each on 16 vCPUs (AMD EPYC).", "a search of outer waters by a learned potential (OrbMol-v2, with a cheap continuum), 6 runs (46 to 53 atoms): 596 to 1,661 s each on 32 vCPUs (AMD EPYC, Intel Xeon).", "relaxation with outer waters by B3LYP-D4 in C-PCM water, in PySCF, 6 runs (46 to 53 atoms): 576 to 3,411 s each on 16 vCPUs (AMD EPYC, Intel Xeon).", "def2-TZVPD single points in PySCF, in three functionals in SMD water, 5 runs (46 to 53 atoms): 733 to 1,251 s each on 16 vCPUs (AMD EPYC, Intel Xeon).", "vibrations with outer waters by B3LYP-D4 in C-PCM water, in PySCF, 4 runs (46 to 50 atoms): 1,188 to 1,437 s each on 32 vCPUs (AMD EPYC).", "a search for forms with more bound waters by a learned potential (OrbMol-v2, with a cheap continuum), with single points by B3LYP-D4 in C-PCM water in PySCF (16 atoms): 70 s on 8 vCPUs (AMD EPYC)."]}